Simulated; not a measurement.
{"formula": "Sc3PtSi3", "space_group": "Pnma", "property": "relaxed structure and formation energy", "method": {"name": "r²SCAN", "program": "dft", "known_error": "On alloys and other crystals with few anions or none in our tests, it missed measured formation enthalpies by 0.05 eV per atom and volumes by 1.5% on average. Its competing phases and elements may have used one too. Put on one zero, their energies agreed within 0.13 meV per atom in nine of ten, but about one magnetic run in fifty ended in another state."}, "notes": ["A learned potential took the relaxation's first steps, and DFT finished it. No distortion of lower symmetry was looked for, except any that an order of spins or orbitals brings, so the crystal may be unstable against one.", "The values with spin–orbit coupling rest on a further run, with no atom moved. All the others leave it out.", "The hull is built from a list of measured and predicted phases of these elements, in the same method. Most of those were relaxed by a learned potential and then loosely by DFT, which in a few left the potential's cell as it was.", "In our tests the cohesive energies of 22 transition metals missed by 0.4 eV per atom on average, and a compound carries its elements' errors in proportion.", "The states at the Fermi level are averaged over about 0.1 eV.", "A label such as Sc1 counts that element's sites, in the structure's order.", "The formation energy is relative to hcp Sc (ferromagnetic in r²SCAN, unlike the real metal; the moments lower it by about 40 meV per atom), fcc Pt and diamond Si."], "caution": "Some of these results are doubtful; see the notes after them.", "values": {"formation_energy_eV_per_atom": -1.056, "energy_above_hull_meV_per_atom": 0, "cohesive_energy_eV_per_atom": 5.59, "band_gap_eV": 0.0, "states_at_fermi_level_per_eV_per_atom": 0.54, "unenhanced_sommerfeld_coefficient_mJ_per_K2_per_mol_of_atoms": 1.28, "density_g_per_cm3": 5.71, "volume_Å3_per_atom": 17.2, "magnetic_order": "none", "list_of_orders": [{"order": "parallel spins", "energy_meV_per_magnetic_atom": -1.6}, {"order": "no moments", "energy_meV_per_magnetic_atom": 0}], "formation_energy_with_spin_orbit_eV_per_atom": -1.053, "band_gap_with_spin_orbit_eV": 0.0, "states_at_fermi_level_with_spin_orbit_per_eV_per_atom": 0.54, "dimensions_of_bonding": 3, "is_polar": false, "nearest_neighbours_Å": {"Si–Si": 2.37, "Pt–Si": 2.4, "Sc–Si": 2.71}, "neighbours": {"Sc1": "7 Si at 2.71 to 2.92 Å, 3 Pt (1 at 3.04 and 2 at 3.09 Å) and 5 Sc at 3.16 to 3.41 Å", "Sc2": "6 Si at 2.76 to 2.84 Å, 7 Sc at 3.16 to 3.58 Å and 2 Pt at 3.31 Å", "Sc3": "6 Si (2 at 2.74, 2 at 2.79 and 2 at 2.88 Å), 3 Pt (2 at 3.09 and 1 at 3.12 Å) and 6 Sc at 3.29 to 3.58 Å", "Pt": "4 Si (1 at 2.40, 2 at 2.41 and 1 at 2.57 Å) and 8 Sc at 3.04 to 3.31 Å", "Si1": "1 Si at 2.41 Å, 1 Pt at 2.57 Å and 7 Sc at 2.74 to 2.88 Å", "Si2": "1 Si at 2.37 Å, 2 Pt at 2.41 Å and 6 Sc at 2.71 to 2.92 Å", "Si3": "2 Si at 2.37 and 2.41 Å, 1 Pt at 2.40 Å and 6 Sc (2 at 2.76, 2 at 2.79 and 2 at 2.85 Å)"}, "lowest_mixture_of_other_formulas": [{"formula": "Sc2PtSi2", "space_group": "P4/mbm", "share_of_atoms": 0.714, "formation_energy_eV_per_atom": -1.12, "structure_is_from": "OQMD"}, {"formula": "ScSi", "space_group": "Cmcm", "share_of_atoms": 0.286, "formation_energy_eV_per_atom": -0.87, "structure_is_from": "the Materials Project"}], "energy_above_that_mixture_meV_per_atom": -8}, "structure": {"cell": {"a": 11.692, "b": 4.034, "c": 10.21}, "sites": [["Sc", "4c", 0.0213, 0.25, 0.1238], ["Sc", "4c", 0.0992, 0.25, 0.4198], ["Sc", "4c", 0.3009, 0.25, 0.1581], ["Pt", "4c", 0.1787, 0.25, 0.8864], ["Si", "4c", 0.0428, 0.25, 0.6892], ["Si", "4c", 0.3246, 0.25, 0.5162], ["Si", "4c", 0.3441, 0.25, 0.7468]], "relaxed_in": "r²SCAN", "before_relaxation": {"source": "a calculated one from the Materials Project", "space_group": "Pnma", "cell": {"a": 11.705, "b": 4.036, "c": 10.218}, "sites": [["Sc", "4c", 0.0213, 0.25, 0.1237], ["Sc", "4c", 0.0992, 0.25, 0.42], ["Sc", "4c", 0.3011, 0.25, 0.1582], ["Pt", "4c", 0.1786, 0.25, 0.8864], ["Si", "4c", 0.0427, 0.25, 0.6894], ["Si", "4c", 0.3246, 0.25, 0.5162], ["Si", "4c", 0.3441, 0.25, 0.7468]]}}, "notes_on_the_results": {"notes": ["Learned potentials relaxed some other structures of this formula and put them higher, and DFT didn't calculate them, so one may still be lower. The nearest is in space group C2/m, and is estimated to lie about 25 meV per atom higher.", "The relaxed crystal is itself among the listed phases, one from the Materials Project, and the Materials Project or the COD lists a sample in its space group.", "This is the lowest state found from eight collinear starts. The list's distances and energies, per magnetic atom, are from rougher runs with fewer k-points, on the structure relaxed from parallel spins. With the full k-points, and relaxed only where that promised a gain, the lowest of them loses its moments. The atoms that count as magnetic here are 2/3 of the Sc."]}, "run_times": {"relaxation_and_ground_state": ["The learned potential PET-MAD, first guess at the structure, which DFT may not use (28 atoms): 12 s on 4 vCPUs (Intel Xeon).", "r²SCAN single point (28 atoms, 20 k-points, spin-polarised): 36 s on 4 vCPUs (AMD EPYC).", "r²SCAN single point, 15 runs: from 9 s (28 atoms, 84 k-points, light settings) to 3.9 min (56 atoms, 54 k-points, spin-polarised, light settings) on 16 vCPUs, summing to 18 min.", "r²SCAN relaxation (28 atoms, 84 k-points, 6 steps): 23 s on 16 vCPUs (AMD EPYC).", "r²SCAN single point with band energies (28 atoms, 96 k-points, bands at 117 k-points): 36 s on 16 vCPUs (AMD EPYC).", "r²SCAN single point with density of states (28 atoms, 63 k-points, 504-point k-mesh for the density of states): 76 s on 16 vCPUs (Intel Xeon).", "r²SCAN+SOC single point with density of states (28 atoms, 63 k-points, 504-point k-mesh for the density of states): 1.9 min on 16 vCPUs (AMD EPYC).", "Together these used 5.9 vCPU-hours."]}}